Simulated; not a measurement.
{"formula": "C2H6Zn", "space_group": "P2_1/c", "property": "band gap", "method": {"name": "HSE06, without phonons or spin–orbit coupling, but for the values that name the coupling", "program": "dft", "known_error": "In our tests on crystals of molecules or rare-gas atoms, HSE06's gap was 2 to 4.6 eV narrower than our G₀W₀'s and 3.8 narrower than one measured band gap, though 0.3 above one edge of absorption."}, "notes": ["HSE06's band edges were sought on its k-mesh, at points where the ground state's bands lie at or near their edges, and where its own levels pointed to a narrower gap. So a place that symmetry doesn't fix is usually taken from those bands, and is only rough.", "Coordinates of k are in the reciprocal axes of the conventional cell."], "structure": {"cell": {"a": 7.464, "b": 7.016, "c": 7.909, "beta": 127.13}, "sites": [["Zn", "4e", 0.2494, 0.0939, 0.2624], ["C", "4e", 0.065, 0.6115, 0.7423], ["C", "4e", 0.4287, 0.2001, 0.7761], ["H", "4e", 0.0804, 0.741, 0.6748], ["H", "4e", 0.1118, 0.0682, 0.8558], ["H", "4e", 0.1139, 0.6478, 0.8996], ["H", "4e", 0.3177, 0.0838, 0.6738], ["H", "4e", 0.4534, 0.6432, 0.5636], ["H", "4e", 0.5246, 0.2523, 0.2206]], "relaxed_in": "r²SCAN+rVV10", "starting_structure": "a measured one from the Crystallography Open Database"}, "values": {"band_gap_eV": 5.46, "gap_type": "indirect", "valence_top_at": "near k = (0.26, 0.22, 0.26)", "conduction_bottom_at": "Γ", "least_direct_gap_eV": 5.64, "least_direct_gap_at": "near k = (0.29, 0.07, 0.08)", "band_gap_with_spin_orbit_eV": 5.46}, "ground_state": {"method": "r²SCAN+rVV10", "program": "dft", "energy_above_hull_meV_per_atom": 157, "band_gap_eV": 4.63, "magnetic_order": "none"}, "notes_on_the_results": {"notes": ["Spin–orbit coupling doesn't change the gap in r²SCAN on this structure, and so is taken not to change HSE06's.", "The remaining notes are on the crystal's structure and ground state.", "Its volume ends 14% smaller and its cell's b ends 6% shorter than in the measured structure from which it began. The calculation leaves out thermal and zero-point expansion."]}, "run_times": {"this_property": ["HSE06 single point with band energies (36 atoms, 20 k-points, bands at 8 k-points): 35 s on 16 vCPUs (Intel Xeon).", "r²SCAN single point (36 atoms, 36 k-points): 17 s on 4 vCPUs (Intel Xeon).", "r²SCAN single point (36 atoms, 120 k-points): 17 s on 16 vCPUs (Intel Xeon).", "r²SCAN single point with band energies, 3 runs (36 atoms, 36 k-points): from 9 s (bands at 30 k-points) to 20 s (bands at 93 k-points) on 16 vCPUs (Intel Xeon), summing to 44 s.", "r²SCAN+SOC single point with band energies (36 atoms, 36 k-points, with a search for the band edges over many further k-points): 28 s on 16 vCPUs (Intel Xeon).", "Together these used 34 vCPU-minutes.", "Of these, the runs added for a study of the band edges with spin–orbit coupling (methods run: r²SCAN, r²SCAN+SOC) used 25 vCPU-minutes.", "A calculation may also rest on runs that weren't added for it."]}}